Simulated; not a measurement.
{"formula": "Zn2Ge3O8", "space_group": "P4_332", "property": "core-level shift in X-ray photoemission", "of": {"line": "Zn 2p", "reference": "zinc, in space group 194"}, "method": {"name": "r²SCAN without spin–orbit coupling, with a core electron taken out of one atom in a supercell of 104 atoms, and the valence electrons relaxed (ΔSCF). Our own script subtracts the reference crystal's result", "program": "VASP 6.6.1, with our DFT code and pydefect 0.10.1 for a charged supercell's images", "known_error": "In our tests on 16 lines of oxides with a gap, 11 shifts were 0.4 to 1.5 eV above the measured ones, by 1.1 on average, and the others, which were Ti's and those of the narrow-gap Bi₂O₂Se, were up to 0.8 below them."}, "notes": ["The hole leaves the supercell charged. The screening part includes a correction of +0.54 eV for its periodic images, with the electrons' permittivity of 3.7 that our DFT code gives in r²SCAN.", "Counted from the valence band's top, as the known error's measurements of such crystals are too, a shift tells as much of that top as of the atom's charge. Counted from the Fermi level, as most spectra are, the line would lie higher by up to that top's real distance from the conduction band. The top is r²SCAN's, whose error differs between kinds of state, so a small shift between two crystals with unlike tops may be the functional's.", "A positive shift is a higher binding energy than the reference's. The initial-state part is from the level's depth in the ground state, and the screening part is positive where the hole is screened less well than in the reference. Satellites, vibrations and surfaces are left out.", "The level's depth is from the crystal's own cell, and the screening part from two runs of the supercell with the same settings, with the hole and without. There the hole's atom is a species of its own, and the others may have softer PAW files.", "The reference was calculated at its measured structure.", "The remaining notes are on the crystal's structure and ground state.", "The gap in r²SCAN is typically 20 to 30% too narrow, by our tests."], "values": {"binding_energy_from_the_valence_band_top_eV": 1019.45, "binding_energy_shift_eV": -2.35, "initial_state_part_eV": -4.6, "screening_part_eV": 2.25, "counted_from": "the valence band's top", "reference_counted_from": "the Fermi level"}, "structure": {"cell": {"a": 8.217}, "sites": [["Zn", "8c", 0.0027, 0.0027, 0.0027], ["Ge", "12d", 0.125, 0.3714, 0.8786], ["O", "8c", 0.3877, 0.3877, 0.3877], ["O", "24e", 0.0986, 0.1394, 0.3959]], "relaxed_in": "r²SCAN", "starting_structure": "a calculated one from the Materials Project"}, "ground_state": {"method": "r²SCAN", "program": "our DFT code", "energy_above_hull_meV_per_atom": 5, "magnetic_order": "none"}, "run_times": {"this_property": ["Our DFT code, r²SCAN DFPT permittivity and Born charges with their ground state (52 atoms, 3×3×3 k-mesh, 4×4×4 k-mesh for the field's response in a reduced basis): 2.5 min on 16 vCPUs (AMD EPYC).", "pydefect, image-charge correction: 2 s on 4 vCPUs (AMD EPYC).", "Its runs, timed or not, include those on its reference."]}}